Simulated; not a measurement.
{"formula": "RbK2TbV2O8", "space_group": "P-3m1", "property": "phonon spectrum", "method": {"name": "harmonic phonons by finite displacements in r²SCAN", "program": "Our DFT code for the forces and phonopy 4.13 for the interpolation, with our own scripts for the force constants and sums", "known_error": "In our tests of r²SCAN, 11 of 136 crystals with a measured structure had an imaginary mode, and in 7 crystals whose lowest mode was at 20i to 73i cm⁻¹, VASP's lay within 9 cm⁻¹ of it."}, "notes": ["The force constants are from frozen waves at 4 distinct wavevectors, on a superlattice that is at least 11 Å across.", "The LO–TO splitting is from Born charges and ε∞ found by perturbation theory in our DFT code with r²SCAN.", "The optical frequencies at Γ are without the shift of the longitudinal modes.", "The zone's boundary is listed only where a wave doubles the cell.", "The dispersion's lines are in the reciprocal axes of the conventional cell, and run from Γ up to the wave that doubles the primitive cell. A point with * is interpolated, which is least sure for the lowest branches, and can make a real mode imaginary. At ζ = 0 the longitudinal modes have their shift for that direction.", "A negative frequency is an imaginary one.", "Our tests of these vibrations against measurement had no crystal with a partly filled 4f shell in the core.", "The remaining notes are on the crystal's structure and ground state.", "Tb is calculated as trivalent, with its 4f electrons held in the core, so their moment and levels are left out. Its PAW file is pslibrary's, regenerated with an added f projector that was set by agreement with VASP.", "Tb's filled 4f level can really lie above the anions' bands, and narrow the gap greatly.", "The gap in r²SCAN is usually too narrow, unless a real 4f level lies inside it."], "caution": "Some of these results are doubtful; see the notes after them.", "structure": {"cell": {"a": 5.954, "c": 7.637}, "sites": [["Rb", "1a", 0, 0, 0], ["K", "2d", "1/3", "2/3", 0.3112], ["Tb", "1b", 0, 0, 0.5], ["V", "2d", "1/3", "2/3", 0.7561], ["O", "2d", "1/3", "2/3", 0.9719], ["O", "6i", 0.176, 0.824, 0.6759]], "relaxed_in": "r²SCAN", "starting_structure": "a measured one from the Crystallography Open Database"}, "values": {"has_imaginary_modes": true, "most_imaginary_frequency_cm-1": -33, "most_imaginary_at": "A", "highest_frequency_cm-1": 997, "optical_frequencies_at_gamma_cm-1": [41, 41, 52, 52, 60, 105, 107, 107, 108, 120, 120, 120, 123, 123, 137, 164, 164, 173, 173, 208, 213, 306, 306, 334, 334, 364, 376, 378, 378, 389, 389, 760, 760, 771, 771, 838, 907, 942, 958], "highest_longitudinal_frequency_at_gamma_cm-1": 996, "frequencies_at_zone_boundary_cm-1": {"A": [-33, -33, 37, 37, 60, 68, 68, 73, 101, 108, 114, 114, 121, 121, 130, 130, 132, 140, 140, 144, 183, 183, 215, 240, 305, 305, 335, 335, 370, 374, 381, 381, 386, 386, 761, 761, 770, 770, 886, 906, 959, 997], "L": [20, 49, 62, 65, 74, 86, 94, 94, 112, 113, 114, 119, 134, 137, 137, 149, 157, 162, 167, 173, 179, 180, 185, 200, 294, 313, 318, 332, 352, 356, 369, 379, 390, 410, 763, 773, 784, 847, 861, 919, 949, 954], "M": [28, 38, 52, 55, 73, 93, 97, 100, 105, 109, 114, 118, 124, 133, 134, 136, 149, 156, 178, 180, 181, 182, 186, 212, 293, 313, 318, 319, 359, 370, 379, 380, 380, 415, 763, 773, 778, 858, 861, 934, 939, 942]}, "dispersion_cm-1": {"(ζ, 0, 0)": {"ζ = 0": [0, 0, 0, 41, 45, 52, 52, 60, 105, 107, 108, 108, 120, 120, 120, 123, 133, 137, 164, 164, 173, 208, 213, 232, 306, 314, 334, 334, 364, 376, 378, 379, 389, 389, 760, 771, 771, 838, 900, 907, 942, 958], "ζ = 1/4*": [29, 37, 48, 50, 55, 81, 85, 87, 102, 106, 117, 118, 119, 124, 125, 133, 134, 142, 156, 168, 181, 189, 204, 230, 300, 315, 326, 329, 361, 373, 378, 383, 384, 399, 761, 772, 774, 846, 877, 926, 940, 951], "ζ = 1/2": [28, 38, 52, 55, 73, 93, 97, 100, 105, 109, 114, 118, 124, 133, 134, 136, 149, 156, 178, 180, 181, 182, 186, 212, 293, 313, 318, 319, 359, 370, 379, 380, 380, 415, 763, 773, 778, 858, 861, 934, 939, 942]}, "(ζ, ζ, 0)": {"ζ = 0": [0, 0, 0, 41, 45, 52, 52, 60, 105, 107, 108, 108, 120, 120, 120, 123, 133, 137, 164, 164, 173, 208, 213, 232, 306, 314, 334, 334, 364, 376, 378, 379, 389, 389, 760, 771, 771, 838, 900, 907, 942, 958], "ζ = 1/3*": [12, 42, 42, 83, 83, 98, 108, 108, 109, 111, 111, 111, 119, 133, 133, 152, 159, 159, 168, 168, 170, 178, 202, 202, 297, 313, 313, 324, 360, 360, 361, 391, 391, 414, 771, 771, 777, 860, 860, 931, 940, 940], "ζ = 1/2": [28, 38, 52, 55, 73, 93, 97, 100, 105, 109, 114, 118, 124, 133, 134, 136, 149, 156, 178, 180, 181, 182, 186, 212, 293, 313, 318, 319, 359, 370, 379, 380, 380, 415, 763, 773, 778, 858, 861, 934, 939, 942]}, "(0, 0, ζ)": {"ζ = 0": [0, 0, 0, 41, 41, 52, 52, 60, 107, 107, 108, 109, 120, 120, 120, 123, 123, 142, 164, 164, 173, 173, 208, 262, 306, 306, 334, 334, 374, 376, 378, 378, 389, 389, 760, 760, 771, 771, 885, 907, 958, 996], "ζ = 1/4*": [-14, -14, 26, 26, 46, 60, 66, 66, 108, 108, 110, 110, 121, 121, 124, 124, 128, 141, 153, 153, 180, 180, 209, 253, 305, 305, 335, 335, 372, 375, 379, 379, 388, 388, 760, 760, 770, 770, 886, 907, 959, 996], "ζ = 1/2": [-33, -33, 37, 37, 60, 68, 68, 73, 101, 108, 114, 114, 121, 121, 130, 130, 132, 140, 140, 144, 183, 183, 215, 240, 305, 305, 335, 335, 370, 374, 381, 381, 386, 386, 761, 761, 770, 770, 886, 906, 959, 997]}}, "density_of_states": {"bin_width_cm-1": 50, "percent_of_modes": [6, 12, 22, 13, 3, 2, 8, 12, 2, 0, 0, 0, 0, 0, 0, 7, 1, 3, 5, 2], "percent_imaginary": 0.3}, "mean_frequency_cm-1": null, "zero_point_energy_meV_per_atom": null, "vibrational_entropy_J_per_K_mol_atoms": null, "isochoric_heat_capacity_J_per_K_mol_atoms": null}, "ground_state": {"method": "r²SCAN", "program": "our DFT code", "energy_above_hull_meV_per_atom": 0, "magnetic_order_without_4f_moments": "none"}, "notes_on_the_results": {"notes": ["There are imaginary modes at 1 of the 4 wavevectors that were calculated. The lowest calculated mode is 33i cm⁻¹ at A. It has 53% of its kinetic energy on O and 39% on Rb. So the crystal would distort at 0 K, unless zero-point motion prevents it. Heat can make such a structure stable, which harmonic phonons can't show.", "The sums over the modes don't count as values, since they need every mode to be real. With every imaginary mode, which is 0.3% of all, taken as a real one of the same size, the sums over the zone give a mean frequency of 316 cm⁻¹, a zero-point energy of 58.7 meV per atom, and at 298 K an entropy of 27.8 and a heat capacity of 19.8 J/(K·mol of atoms). The lowest gap in the spectrum runs from 262 to 293 cm⁻¹."]}, "run_times": {"this_property": ["Our DFT code, r²SCAN single point, 15 runs (14 atoms, 4×4×4 k-mesh): 12 to 26 s each on 4 vCPUs (AMD EPYC), summing to 4.8 min.", "Our DFT code, r²SCAN single point, 34 runs (28 atoms, 32 k-points): 13 to 19 s each on 16 vCPUs (AMD EPYC), summing to 8.7 min.", "Our DFT code, r²SCAN DFPT permittivity and Born charges with their ground state (14 atoms, 48 k-points): 41 s on 16 vCPUs (AMD EPYC).", "phonopy, phonon spectrum and thermal properties from given force constants (14 atoms): 4 s on 4 vCPUs (AMD EPYC).", "phonopy, phonon density of states from given force constants (14 atoms): 2 s on 4 vCPUs (AMD EPYC).", "phonopy, phonon dispersion from given force constants (14 atoms): 1 s on 4 vCPUs (AMD EPYC).", "Together these used 2.8 vCPU-hours."]}}